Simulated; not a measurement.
{"material": "amorphous SiO₂/largely crystalline HfO₂ with an oxide layer of 75% Zr and 25% P", "family": "dipole layers between amorphous silica and largely crystalline hafnia", "design": {"dopant": "P", "codopant": "Zr", "share": 75}, "added_cations_1e14_per_cm2": {"P": 1.81, "Zr": 5.44}, "method": "Learned potentials made this structure. NEP89 quenched the two films, and PET-MAD relaxed them, and then, with every mass set to 25 u, melted the middle of the stack at 5000 K, held it at 3200 K for 4.5 ps, cooled it to 1400 K in 9 ps and then to 100 K, and relaxed it. r²SCAN at 500 eV (PAW, Γ point, dipole correction) then relaxed it for up to 12 steps, towards 0.12 eV/Å. Atoms tagged 0 stayed where the potentials put them, and those tagged 2 moved as one body. The undoped stacks' and crystalline oxides' values were calculated beforehand in the DFT code, with the same PAW files. A threshold shift is the vacuum step of a blank, which is the same stack with a layer of HfO₂, less this stack's. In trials with P alone, no chain of bonds joined the silica to the hafnia in 3 of 16 cells. The shift of such a cell is that of two separate faces with the oxide between them, and not of a bonded gate stack.", "check_against_measurements": "This method missed its check: for six elements, differences between mean shifts were 0.32 V off, where 0.25 was allowed and predicting no change gives 0.44. That supports a large change's direction, and not its size. The other quantities are unchecked. No measured shift was compared for P. No measured shift was compared for Zr.", "limits": "There is no silicon channel, gate metal or fixed charge, and the layer was put at the interface by hand. The potentials have no explicit long-range electrostatics. PET-MAD's energies favour large dipoles more than r²SCAN's do, so it probably exaggerates differences between layers. The slab's free faces can set its gap. The melt's height is fixed by an assumed volume for each oxide, which the added thickness mostly repeats.", "note": "This is one small glass. Its step scatters from glass to glass by 0.6 to 1.2 V, depending on the layer, so only the mean of many is a prediction. A state's shares are as the DFT code divides it among the atoms, and another division would give other shares.", "zero_of_the_shifts": "The blank only adds HfO₂ to HfO₂, which should shift nothing, yet its vacuum step lies 0.26 ± 0.05 V from that of the stack with no layer, for an unknown cause. So the zero of these shifts is unsure by about that much, and those from the blank were mostly more negative than the measured ones. This layer's mean shift is negative from the blank and positive from the stack with no layer, so the calculation doesn't show which way it moves a threshold.", "threshold_shift_of_all_cells_V": {"mean": -0.114, "standard_error": 0.075, "cells": 125, "mean_from_the_stack_with_no_layer": 0.138}, "r2SCAN": {"vacuum_step_hafnia_less_silica_eV": -1.443, "slab_gap_eV": 4.434, "highest_filled_state_shares": {"O": 0.95, "Si": 0.01, "Hf": 0.02, "Zr": 0.02, "P": 0.0}, "lowest_empty_state_shares": {"O": 0.37, "Si": 0.01, "Hf": 0.25, "Zr": 0.37, "P": 0.0}, "threshold_shift_V": -0.184, "largest_force_left_eV_per_angstrom": 0.316, "dopants": {"P": {"effective_coordination_number": 3.95, "oxygen_bond_angstrom": 1.539, "share_of_its_oxygens_on_Si": 0.25, "share_of_its_oxygens_on_Hf": 0.38}, "Zr": {"effective_coordination_number": 5.03, "oxygen_bond_angstrom": 2.076, "share_of_its_oxygens_on_Si": 0.44, "share_of_its_oxygens_on_Hf": 0.44}}, "Si_O_Si_bridges": 40, "oxygens_on_one_Si": 16, "O_O_bonds": 0}, "structure_from_the_learned_potentials": {"cell_angstrom": [10.5, 10.5, 30.0], "elements": "O O O Si O Si Si Si O O O O O O Si O Si Si O O O O O O Si O Si O O Si Si Si O Si O O O Si Si O O O O O O O O Si O O O Si O Si O O O O O O Si O Si O Si O Si O Si O Si O O O O O O O Hf O O O O O O Hf Hf Hf O Hf O Hf O O Hf O O O O O O O O O O Hf O O Hf O O O O Hf O Hf Hf O O O O Hf O Hf O O Hf O O O Hf Hf O O Hf Hf Hf Hf O Hf Hf O O Hf O Zr O O O O O O O Zr O P O O O Zr P O O O Zr Zr O O Zr", "tags": "1010001111111110011110001100010101011111001110111010111000000010011100001121121121221222111112221212112112221122111122222121122111112122222122211111111111111111111111111", "positions_angstrom": [[5.994, 7.42, 11.891], [4.009, 0.845, 6.058], [8.23, 3.231, 10.792], [4.506, 9.771, 6.173], [3.148, 3.468, 6.526], [2.521, 4.906, 7.122], [3.502, 4.732, 10.04], [8.265, 3.106, 9.188], [3.625, 8.289, 10.976], [1.763, 8.046, 17.223], [7.875, 5.157, 12.753], [9.915, 0.149, 12.626], [4.151, 5.935, 10.841], [10.359, 6.053, 14.504], [6.092, 0.253, 11.26], [4.399, 2.02, 8.418], [7.486, 9.611, 6.365], [5.466, 2.64, 9.425], [10.216, 4.62, 11.672], [0.904, 2.284, 12.071], [8.532, 8.338, 12.945], [7.993, 0.663, 6.223], [10.472, 0.589, 6.608], [8.596, 8.468, 5.95], [4.925, 7.329, 10.666], [8.014, 7.625, 15.4], [9.773, 7.464, 6.506], [3.448, 8.718, 5.462], [9.188, 4.302, 8.636], [1.15, 3.886, 11.886], [3.411, 1.947, 7.121], [2.937, 9.164, 17.141], [0.634, 7.739, 5.617], [8.792, 3.973, 12.128], [2.069, 1.305, 7.779], [2.976, 9.986, 18.581], [2.105, 9.545, 12.575], [8.833, 9.588, 11.984], [2.137, 8.2, 11.652], [3.425, 1.908, 13.793], [2.666, 6.396, 6.414], [0.243, 10.16, 9.003], [9.164, 8.932, 10.514], [6.734, 3.289, 8.65], [3.263, 5.828, 18.553], [9.349, 5.873, 6.433], [5.798, 9.65, 10.151], [10.322, 1.646, 13.129], [1.089, 8.052, 10.403], [8.902, 1.745, 8.502], [6.116, 1.62, 10.46], [9.834, 4.478, 7.147], [5.702, 6.324, 14.833], [4.165, 2.673, 15.01], [4.914, 0.134, 12.315], [1.863, 9.152, 7.302], [10.144, 7.732, 8.083], [6.03, 9.548, 5.592], [9.42, 3.087, 6.342], [0.948, 4.583, 7.296], [9.185, 1.55, 6.901], [3.348, 5.159, 8.479], [1.397, 5.948, 13.899], [7.209, 9.273, 7.927], [2.166, 7.961, 6.188], [5.102, 4.727, 16.924], [10.389, 8.65, 9.475], [2.34, 6.055, 15.216], [1.078, 0.036, 7.663], [4.611, 9.432, 7.771], [5.838, 8.989, 8.725], [5.655, 7.423, 9.114], [0.921, 2.126, 18.457], [5.926, 7.7, 20.908], [1.768, 4.259, 24.486], [6.007, 2.515, 18.922], [8.841, 2.56, 18.822], [4.207, 0.75, 24.536], [9.891, 0.753, 19.015], [5.927, 4.254, 20.812], [1.803, 2.513, 22.529], [10.069, 0.278, 16.917], [1.767, 0.759, 24.482], [7.02, 7.754, 24.486], [0.651, 0.878, 20.788], [5.644, 4.253, 23.012], [0.396, 4.256, 23.01], [8.313, 6.002, 24.11], [0.683, 4.114, 20.68], [7.376, 2.506, 20.399], [3.185, 7.806, 20.319], [2.14, 6.001, 20.456], [8.468, 4.268, 20.647], [4.21, 4.252, 24.536], [5.644, 0.752, 23.013], [9.457, 0.755, 24.538], [4.605, 3.613, 10.333], [1.805, 9.504, 22.528], [9.095, 2.74, 13.18], [9.46, 4.254, 24.536], [8.399, 9.35, 18.525], [5.69, 9.461, 19.138], [9.776, 2.507, 22.72], [3.512, 2.531, 18.86], [0.73, 6.079, 19.031], [8.311, 9.502, 24.112], [9.781, 9.507, 22.722], [4.528, 2.502, 22.723], [7.206, 9.47, 20.432], [5.003, 4.023, 14.609], [7.054, 6.005, 22.527], [9.779, 6.005, 22.717], [5.892, 6.041, 18.966], [4.739, 4.204, 19.041], [9.819, 7.581, 17.109], [9.866, 4.292, 19.066], [8.31, 2.504, 24.113], [4.529, 9.501, 22.72], [7.056, 9.499, 22.529], [7.019, 4.256, 24.483], [1.769, 7.753, 24.48], [4.679, 0.848, 19.21], [1.805, 6.001, 22.524], [8.722, 9.249, 16.561], [0.424, 9.477, 19.147], [4.53, 6.002, 22.72], [0.393, 0.758, 23.013], [5.944, 0.794, 20.882], [3.209, 0.743, 20.698], [3.252, 4.296, 20.585], [1.968, 9.566, 20.423], [2.09, 2.48, 20.335], [9.461, 7.752, 24.533], [8.419, 0.656, 20.455], [0.396, 7.753, 23.008], [5.648, 7.751, 23.013], [3.06, 6.001, 24.108], [3.059, 2.504, 24.111], [4.209, 7.751, 24.536], [7.288, 5.967, 20.427], [3.061, 9.501, 24.11], [7.053, 2.502, 22.53], [7.016, 0.753, 24.483], [4.744, 7.666, 19.033], [4.258, 8.229, 17.162], [9.075, 5.963, 16.043], [7.521, 0.025, 11.915], [1.785, 7.008, 12.722], [8.425, 7.758, 20.609], [4.992, 9.849, 14.943], [7.154, 10.455, 16.05], [0.501, 1.577, 14.621], [2.488, 10.271, 15.973], [9.89, 7.709, 19.227], [7.338, 4.766, 15.76], [5.793, 5.001, 15.593], [1.723, 4.478, 13.28], [4.949, 0.437, 17.212], [0.044, 4.782, 17.039], [7.181, 6.932, 13.379], [5.681, 0.326, 15.901], [0.722, 7.73, 20.927], [2.085, 4.231, 10.625], [8.638, 5.902, 18.742], [1.365, 1.458, 16.372], [3.519, 10.464, 13.603], [2.984, 2.725, 16.13], [5.55, 1.763, 15.31], [1.811, 6.092, 17.104]]}, "structure_after_r2SCAN": {"cell_angstrom": [10.5, 10.5, 30.0], "elements": "O O O Si O Si Si Si O O O O O O Si O Si Si O O O O O O Si O Si O O Si Si Si O Si O O O Si Si O O O O O O O O Si O O O Si O Si O O O O O O Si O Si O Si O Si O Si O Si O O O O O O O Hf O O O O O O Hf Hf Hf O Hf O Hf O O Hf O O O O O O O O O O Hf O O Hf O O O O Hf O Hf Hf O O O O Hf O Hf O O Hf O O O Hf Hf O O Hf Hf Hf Hf O Hf Hf O O Hf O Zr O O O O O O O Zr O P O O O Zr P O O O Zr Zr O O Zr", "tags": "1010001111111110011110001100010101011111001110111010111000000010011100001121121121221222111112221212112112221122111122222121122111112122222122211111111111111111111111111", "positions_angstrom": [[6.139, 7.238, 11.815], [4.009, 0.845, 6.058], [8.18, 3.233, 10.726], [4.506, 9.771, 6.173], [3.148, 3.468, 6.526], [2.521, 4.906, 7.122], [3.629, 4.669, 9.981], [8.254, 3.106, 9.128], [3.807, 8.317, 11.262], [2.252, 7.357, 17.02], [8.184, 5.134, 12.611], [9.988, 0.032, 12.609], [4.03, 5.978, 10.791], [10.606, 5.646, 14.224], [6.202, 0.31, 11.133], [4.399, 2.02, 8.418], [7.486, 9.611, 6.365], [5.572, 2.661, 9.279], [10.423, 4.368, 11.39], [1.029, 2.006, 11.852], [8.578, 8.368, 13.072], [7.993, 0.663, 6.223], [10.472, 0.589, 6.608], [8.596, 8.468, 5.95], [4.998, 7.27, 10.683], [8.215, 7.075, 15.283], [9.773, 7.464, 6.506], [3.448, 8.718, 5.462], [9.188, 4.302, 8.636], [1.323, 3.583, 11.633], [3.411, 1.947, 7.121], [3.354, 8.533, 16.722], [0.634, 7.739, 5.617], [8.981, 3.884, 11.972], [2.069, 1.305, 7.779], [3.48, 9.428, 18.111], [2.037, 9.316, 12.6], [8.889, 9.512, 11.987], [2.181, 8.062, 11.576], [3.368, 1.28, 13.959], [2.666, 6.396, 6.414], [0.243, 10.16, 9.003], [9.311, 8.761, 10.588], [6.789, 3.308, 8.437], [3.844, 5.236, 18.132], [9.349, 5.873, 6.433], [5.797, 9.601, 10.172], [10.461, 1.523, 12.995], [1.308, 8.046, 10.204], [8.902, 1.745, 8.502], [6.315, 1.558, 10.157], [9.834, 4.478, 7.147], [5.915, 5.821, 14.579], [4.446, 2.218, 14.802], [4.996, 0.444, 12.153], [1.863, 9.152, 7.302], [10.144, 7.732, 8.083], [6.03, 9.548, 5.592], [9.42, 3.087, 6.342], [0.948, 4.583, 7.296], [9.185, 1.55, 6.901], [3.348, 5.159, 8.479], [1.607, 5.639, 13.592], [7.209, 9.273, 7.927], [2.166, 7.961, 6.188], [5.507, 4.076, 16.517], [10.47, 8.624, 9.452], [2.699, 5.818, 14.772], [1.078, 0.036, 7.663], [4.611, 9.432, 7.771], [5.838, 8.989, 8.725], [5.655, 7.423, 9.114], [1.418, 1.667, 18.003], [6.551, 7.097, 20.39], [2.401, 3.661, 23.977], [6.561, 1.901, 18.433], [9.352, 1.959, 18.311], [4.84, 0.152, 24.027], [10.437, 0.19, 18.542], [6.546, 3.66, 20.316], [2.436, 1.914, 22.02], [10.648, -0.255, 16.456], [2.4, 0.161, 23.974], [7.653, 7.155, 23.978], [1.251, 0.302, 20.296], [6.278, 3.655, 22.504], [1.03, 3.657, 22.502], [8.946, 5.404, 23.602], [1.278, 3.516, 20.205], [7.954, 1.92, 19.884], [3.799, 7.229, 19.837], [2.726, 5.42, 19.961], [9.08, 3.71, 20.092], [4.843, 3.654, 24.028], [6.278, 0.153, 22.505], [10.091, 0.157, 24.03], [4.913, 3.746, 10.236], [2.438, 8.905, 22.02], [9.274, 2.654, 13.017], [10.094, 3.656, 24.027], [8.922, 8.933, 18.015], [6.246, 8.852, 18.634], [10.409, 1.908, 22.212], [4.079, 1.914, 18.423], [1.279, 5.434, 18.556], [8.944, 8.904, 23.603], [10.414, 8.909, 22.214], [5.161, 1.904, 22.214], [7.796, 8.886, 19.901], [5.293, 3.502, 14.189], [7.688, 5.406, 22.018], [10.412, 5.406, 22.208], [6.477, 5.433, 18.452], [5.292, 3.59, 18.602], [10.3, 7.16, 16.583], [10.486, 3.633, 18.542], [8.943, 1.906, 23.604], [5.163, 8.903, 22.212], [7.689, 8.9, 22.021], [7.653, 3.658, 23.974], [2.402, 7.154, 23.971], [5.237, 0.234, 18.733], [2.439, 5.402, 22.015], [9.182, 8.795, 16.065], [0.948, 8.923, 18.712], [5.163, 5.403, 22.211], [1.027, 0.159, 22.504], [6.548, 0.186, 20.371], [3.806, 0.126, 20.24], [3.844, 3.704, 20.14], [2.55, 8.969, 19.933], [2.675, 1.887, 19.874], [10.094, 7.154, 24.024], [9.015, 0.084, 20.01], [1.03, 7.155, 22.499], [6.281, 7.153, 22.504], [3.694, 5.403, 23.6], [3.693, 1.905, 23.603], [4.843, 7.153, 24.028], [7.896, 5.388, 19.882], [3.694, 8.902, 23.602], [7.686, 1.904, 22.021], [7.65, 0.154, 23.974], [5.312, 7.055, 18.518], [4.708, 7.642, 16.68], [9.407, 5.427, 15.817], [7.611, -0.018, 11.79], [1.799, 6.738, 12.419], [9.04, 7.156, 19.976], [5.506, 9.313, 14.4], [7.625, 10.06, 15.521], [0.658, 1.518, 14.463], [2.908, 9.628, 15.546], [10.543, 7.137, 18.635], [7.674, 4.238, 15.302], [6.141, 4.44, 15.184], [1.97, 4.176, 12.986], [5.414, -0.182, 16.723], [0.602, 4.213, 16.542], [7.34, 6.765, 13.336], [6.126, -0.191, 15.401], [1.337, 7.126, 20.407], [2.314, 3.857, 10.411], [9.202, 5.258, 18.072], [1.844, 1.012, 15.895], [3.783, 9.94, 13.323], [3.364, 2.528, 15.979], [5.826, 1.262, 14.886], [2.385, 5.383, 16.652]]}, "run_times": ["melt and quench of 2 cells with the learned potential PET-MAD, 64 runs (169 atoms): 2,249 to 5,240 s each on 4 vCPUs (AMD EPYC, Intel Xeon).", "r²SCAN relaxation, 126 runs (169 atoms): 118 to 813 s each on 16 vCPUs (AMD EPYC, Intel Xeon).", "HSE06 single point, 3 runs (169 atoms): 500 to 731 s each on 16 vCPUs (AMD EPYC)."]}